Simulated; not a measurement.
{"formula": "YVO4", "space_group": "I4_1/amd", "property": "band gap's change with temperature", "method": {"name": "the non-adiabatic theory of Allen, Heine and Cardona, with r²SCAN's electrons and harmonic phonons from displaced atoms in a supercell", "program": "VASP 6.6.1, with our DFT code for the Born charges and the electronic permittivity; UPET 0.3.1 for the learned potentials; phonopy 4.13.0 to test the phonons; and our own scripts for the force constants, the longest polar waves and Fröhlich's estimate", "known_error": "In our tests on tetrahedral group IV, III–V and II–VI semiconductors, 12 slopes near 300 K were typically 12% off measurement, mostly too gentle, and 15 zero-point shifts 40% off (most against the values in Miglio et al., arXiv:2011.12765), mostly too large in size, but other crystals may err far more: in LiH the method missed nearly all of the gap's measured fall from 0 to 300 K."}, "notes": ["Each shift, and each change of the cell, is from the static crystal, whose atoms are at rest. A band edge's shift is positive upward in energy. The edges' wave vectors are the ground state's, and a real or warm crystal may order its valleys otherwise. Excitons, spin–orbit coupling and the phonons' anharmonicity are left out.", "The phonons were calculated in one supercell, of 48 atoms and with one wave vector for its electrons, and interpolated to a mesh of 12×12×12, with a correction for longer polar waves.", "A broadening of the levels by 20 meV leaves the polar phonons' part of the slope unsure by about 20%, and usually too steep.", "Fröhlich's binding, αħω, is what the field of the polar phonons alone would give a carrier at its band edge, and is only for comparison. Its mass is the square of the mean of √m over directions and over the edge's bands, a polar phonon's energy from the edge.", "The remaining notes are on the crystal's structure and ground state.", "In our tests on thirteen oxides of pentavalent V, the gap in r²SCAN was from 13% narrower than the measured one to 30% wider, and more often wider."], "caution": "Some of these results are doubtful; see the notes after them.", "structure": {"origin_choice": 2, "cell": {"a": 7.129, "c": 6.284}, "sites": [["Y", "4a", 0, 0.75, 0.125], ["V", "4b", 0, 0.25, 0.375], ["O", "16h", 0, 0.066, 0.2014]], "relaxed_in": "r²SCAN", "starting_structure": "a measured one from the Crystallography Open Database"}, "values": {"slope_at_300_K_meV_per_K": null, "zero_point_shift_meV": null, "shift_at_300_K_meV": null, "change_from_0_to_300_K_meV": null, "band_gap_at_300_K_in_r²SCAN_eV": null, "by_vibrations_at_a_fixed_lattice": {"slope_at_300_K_meV_per_K": -0.57, "zero_point_shift_meV": -486, "shift_at_300_K_meV": -578}, "valence_edge_at_a_fixed_lattice": {"at": "Γ", "slope_at_300_K_meV_per_K": 0.43, "zero_point_shift_meV": 300, "shift_at_300_K_meV": 375}, "conduction_edge_at_a_fixed_lattice": {"at": "Γ", "slope_at_300_K_meV_per_K": -0.14, "zero_point_shift_meV": -186, "shift_at_300_K_meV": -203}, "frohlich_coupling": {"hole": 5.5, "electron": 2.6}, "frohlich_binding_meV": {"hole": 364, "electron": 174}, "frohlich_mass_m_e": {"hole": 5.4, "electron": 1.2}, "mean_electronic_permittivity": 4.0, "mean_static_permittivity": 10.9, "mean_polar_phonon_meV": 66, "mean_phonon_meV": 49, "rms_displacement_along_one_axis_pm": {"O": {"0 K": 6.1, "300 K": 9.6}, "V": {"0 K": 3.7, "300 K": 6.6}, "Y": {"0 K": 3.5, "300 K": 6.7}}}, "measured": ["Measured: static permittivity 11.03 (polycrystal, microwave TE01δ resonator).", "Measured: static permittivity 9.9 (polycrystal, microwave dielectric measurement)."], "ground_state": {"method": "r²SCAN", "program": "our DFT code", "energy_above_hull_meV_per_atom": 0, "band_gap_eV": 3.34, "magnetic_order": "none"}, "notes_on_the_results": {"notes": ["The thermal expansion is left out, since in the learned potential PET-OMAD, which relaxes the structure in place of DFT, some modes change so steeply with strain that the approximation fails by 300 K, as it does near a soft mode or in a very anharmonic crystal.", "Taken at face value it gives a mean linear coefficient of 2.4 × 10⁻⁶/K.", "Without the expansion there are no totals, and the values at a fixed lattice aren't those of a real crystal.", "Halving that mesh moves the shifts at 0 and 300 K by 8 and 6 meV, and the slope by 0.00 meV/K.", "In VASP's runs for the vibrations, the gap between the wave vectors of the ground state's edges is 3.31 eV before any shift.", "The remaining notes are on the crystal's structure and ground state.", "Only estimates put some other structures of this formula higher, so one may still be lower. They rest on stored DFT results in our DFT code's r²SCAN and our DFT code's r²SCAN+rVV10, shifted by a fit to the scale of our DFT code's r²SCAN. Only the shift depends on structures that a learned potential relaxed."]}, "run_times": {"this_property": ["Our DFT code, r²SCAN single point (12 atoms, 4×4×4 k-mesh): 3 s on 4 vCPUs (AMD EPYC).", "Our DFT code, r²SCAN DFPT permittivity and Born charges with their ground state (12 atoms, 4×4×4 k-mesh): 61 s on 4 vCPUs (AMD EPYC).", "The learned potential PET-OMAD, relaxation, and quasi-harmonic phonons in supercells (12-atom unit cell): 2.1 min on 4 vCPUs (AMD EPYC)."]}}